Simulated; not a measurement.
{"step": "a step that breaks In30–O202, In36–O130, Zn49–O178, Zn50–F246, Zn58–O70 and O214–H247 and forms In26–O202, In36–F246, Zn49–O61, Zn58–O192 and O130–H247, which the search gave in place of In–O + HF → In–F + H–O", "site": "one of the stack's own In–O bonds", "place": "1.8 Å into the amorphous InGaZnO₄ from interface 1, amorphous InGaZnO₄ under amorphous SiO₂", "stack": "amorphous SiO₂ on amorphous InGaZnO₄", "model": "The clean cell has 245 atoms and is 11.0 × 11.0 Å in the plane. It repeats 14 Å of amorphous InGaZnO₄ and 12 Å of amorphous SiO₂, with no vacuum. The periodic stack has 14 Å of amorphous InGaZnO₄ and 12 Å of amorphous SiO₂, with two abrupt interfaces and no hydrogen. Both glasses were melted and quenched together, with walls to keep their cations from mixing, on the learned potential NEP89, and then annealed on the learned potential PET-MAD, while a restraint kept the layers from polarising along the normal. This one was chosen from 8 that r²SCAN relaxed, by their energies, gaps, built-in fields and odd coordinations. r²SCAN aged it by keeping whichever of 644 local disturbances lowered it, and relaxed its atoms and its period at a fixed area. The disorder of so small a cell leaves a built-in field of about 0.6 V/nm in the amorphous SiO₂, in r²SCAN. It is one model of many possible local structures.", "method": "Plane-wave PAW DFT in our DFT code, with waves that fade out about a cutoff of 510 eV and end at 561, the one k-point (¼, ¼, ¼) and 0.01 eV of Gaussian smearing. A model of springs sketched routes for this step, with its possible partners and the sides from which they meet. PET-MAD and another learned potential followed those, and proposed 2 routes. The meta-GGA r²SCAN took a single point at each one's top, and relaxed the ends of each, with all atoms free in a fixed lattice. It ran a climbing-image nudged elastic band of five inner images on 1 of them. The screened hybrid HSE06 then relaxed that route's ends and band again. The values in the double range-separated hybrid HISS are single points on HSE06's structures. The values in r²SCAN+rVV10 and the GGA RPBE are single points on r²SCAN's structures. The periodic images of each stage's fitted dipole are removed by this study's own model of layered dielectrics. Every functional's start, top and end were solved with a search for lower electronic states. This is one step at one site of one model, and another mechanism can be lower. The energies have no vibrations, tunnelling or temperature.", "known_errors": "Against 10 measured activation energies of H₂'s reaction with dangling bonds and of the H's loss, with zero-point terms, HSE06 was 0.35 eV off on average (16% of their size). That missed our marks, but beat predicting no change between like cases. The others' mean misses were: HISS 0.36 eV (17%), r²SCAN 0.39 eV (18%). At the Si and Ge of a channel, its barriers counted from H₂ in the gas were on average 0.33 eV too low (21%), and its energies to free an H atom 0.48 eV too high (18%). Some of the measured barriers count from H₂ dissolved in the oxide, which could move that first error by 0.1 eV (6%) either way. Those are all in Si, SiGe, SiC or SiO₂, and no other material's, passivant's or step's energy was checked. In 162 cases drawn at random, a wider search from another seed found a top over 0.1 eV lower in r²SCAN for 11, by up to 1.05 eV (65% of its barrier). In 124 cases, VASP's r²SCAN barrier on the same structures differed by 0.01 eV on average (0.9%).", "notes": ["The path was begun for the named step, so a more direct one between these ends can be much lower.", "In HSE06 and r²SCAN the step between the relaxed ends differs from its name, as O214–H247 also breaks and F246–H247 is parted at both ends.", "In HSE06 and r²SCAN an atom over 5 Å away moves by over 0.4 Å between the ends, so the energies may include a change in the stack itself."], "conventions": "The reaction energy is the end's less the start's. Each is this route's own local minimum, with the reactants or the products side by side, and their lowest form can lie well under it. Atoms keep their numbers in the clean stack, but for added ones and the site's own H, which follow those, and z runs across the layers. Each near atom is given in one periodic image, so a bond may cross the cell's edge. An IAO charge is an atom's charge in our DFT code's intrinsic atomic orbitals.", "bonds_in_HSE06": {"broken": ["In30–O202", "In36–O130", "Zn49–O178", "Zn50–F246", "Zn58–O70", "O214–H247"], "formed": ["In26–O202", "In36–F246", "Zn49–O61", "Zn58–O192", "O130–H247"]}, "barrier_eV": {"HSE06": 1.04, "HISS": 1.05, "r²SCAN": 1.05, "r²SCAN+rVV10": 1.06, "RPBE": 0.98}, "reverse_barrier_eV": {"HSE06": 1.18, "HISS": 1.25, "r²SCAN": 1.13, "r²SCAN+rVV10": 1.1, "RPBE": 1.19}, "reaction_energy_eV": {"HSE06": -0.14, "HISS": -0.19, "r²SCAN": -0.08, "r²SCAN+rVV10": -0.04, "RPBE": -0.21}, "eV over the neutral site alone and HF in the gas": {"start": {"HSE06": -0.05, "HISS": -0.15, "r²SCAN": -0.31, "r²SCAN+rVV10": -0.51, "RPBE": 0.65}, "top": {"HSE06": 1.0, "HISS": 0.91, "r²SCAN": 0.74, "r²SCAN+rVV10": 0.55, "RPBE": 1.63}, "end": {"HSE06": -0.19, "HISS": -0.34, "r²SCAN": -0.39, "r²SCAN+rVV10": -0.55, "RPBE": 0.44}}, "agreement_of_the_functionals": {"spread_of_the_barrier": "0.08 eV, or 8% of HSE06's barrier", "all_give_the_reaction_energy_one_sign": true}, "paths": {"HSE06": {"distance_along_it_angstrom": [0.0, 1.09, 2.11, 3.07, 3.97, 4.85, 5.93], "uncorrected_energy_eV": [0.0, 0.1, 1.04, 0.09, -0.09, -0.09, -0.14], "lengths_angstrom": {"In26–O202": [3.05, 3.01, 3.01, 3.06, 2.91, 2.4, 2.32], "In30–O202": [2.36, 2.4, 2.38, 2.34, 2.43, 2.87, 2.97], "In36–O130": [2.18, 2.19, 2.28, 2.39, 2.68, 3.0, 3.37], "In36–F246": [2.99, 2.9, 2.98, 3.17, 2.98, 2.8, 2.37], "Zn49–O61": [2.39, 2.3, 2.31, 2.33, 2.14, 2.05, 1.99], "Zn49–O178": [2.17, 2.17, 2.18, 2.19, 2.4, 2.64, 2.73], "Zn50–F246": [2.18, 2.3, 2.36, 2.33, 2.34, 2.56, 2.94], "Zn58–O70": [2.13, 2.96, 3.04, 3.0, 2.77, 2.89, 3.14], "Zn58–O192": [2.58, 2.1, 2.07, 2.07, 2.11, 2.1, 2.07], "O130–H247": [3.01, 2.99, 1.97, 1.04, 0.99, 0.99, 0.98], "O214–H247": [1.0, 1.05, 2.05, 3.0, 3.19, 3.22, 3.34], "F246–H247": [1.43, 1.29, 0.94, 1.32, 1.44, 1.45, 1.46]}}, "r²SCAN": {"distance_along_it_angstrom": [0.0, 1.07, 2.08, 3.03, 3.83, 4.84, 5.87], "uncorrected_energy_eV": [0.0, 0.1, 1.05, 0.13, -0.03, -0.01, -0.07], "lengths_angstrom": {"In26–O202": [3.06, 3.01, 3.01, 3.06, 2.98, 2.5, 2.34], "In30–O202": [2.35, 2.38, 2.37, 2.33, 2.38, 2.75, 2.92], "In36–O130": [2.2, 2.21, 2.3, 2.41, 2.6, 3.01, 3.4], "In36–F246": [2.95, 2.85, 2.96, 3.13, 2.95, 2.66, 2.32], "Zn49–O61": [2.35, 2.27, 2.27, 2.3, 2.15, 2.04, 1.99], "Zn49–O178": [2.17, 2.18, 2.2, 2.21, 2.35, 2.62, 2.73], "Zn50–F246": [2.16, 2.25, 2.35, 2.28, 2.32, 2.59, 2.97], "Zn58–O70": [2.17, 2.9, 2.99, 2.94, 2.7, 2.89, 3.15], "Zn58–O192": [2.41, 2.11, 2.08, 2.08, 2.12, 2.09, 2.07], "O130–H247": [2.92, 2.93, 1.94, 1.04, 0.99, 0.99, 0.99], "O214–H247": [1.0, 1.04, 2.04, 2.96, 3.15, 3.2, 3.32], "F246–H247": [1.45, 1.32, 0.95, 1.35, 1.45, 1.46, 1.48]}}}, "hydrogen's_vibrations_in_r²SCAN": {"moving_atoms_with_all_others_held": ["H247"], "harmonic_modes_per_cm": {"start": [925, 1212, 2952], "top": ["749i", 772, 3431], "end": [844, 1215, 3154]}, "zero_point_energy_to_add_eV": {"barrier": {"H": -0.055, "D": -0.039}, "reverse_barrier": {"H": -0.063, "D": -0.044}, "reaction_energy": {"H": 0.008, "D": 0.005}}}, "rates": {"about": "Estimates as (kT/h) exp(−barrier/kT), with any zero-point term above, and with no entropy or tunnelling. They are for atoms that already lie as at that end, so the supply of a reactant isn't in them. A barrier under 0.15 eV has none, nor has a path with no top between its ends, or an end that is held or that lies over a dip. The isotope ratio is from the harmonic partition functions of the modes above. An error of 0.1 eV is a factor of 18 at 125 °C, and of 6 at 400 °C.", "forward at 125 °C": {"log10_per_second": {"HSE06": 0.5, "HISS": 0.3, "r²SCAN": 0.3, "r²SCAN+rVV10": 0.2, "RPBE": 1.2}, "spread_in_decades": 1.0, "rate_over_that_with_D_for_every_moving_H": 1.6}, "forward at 400 °C": {"log10_per_second": {"HSE06": 5.8, "HISS": 5.7, "r²SCAN": 5.7, "r²SCAN+rVV10": 5.6, "RPBE": 6.2}, "spread_in_decades": 0.6, "rate_over_that_with_D_for_every_moving_H": 1.4}, "reverse at 125 °C": {"log10_per_second": {"HSE06": -1.2, "HISS": -2.1, "r²SCAN": -0.6, "r²SCAN+rVV10": -0.2, "RPBE": -1.3}, "spread_in_decades": 1.9, "rate_over_that_with_D_for_every_moving_H": 1.7}, "reverse at 400 °C": {"log10_per_second": {"HSE06": 4.8, "HISS": 4.3, "r²SCAN": 5.2, "r²SCAN+rVV10": 5.4, "RPBE": 4.7}, "spread_in_decades": 1.1, "rate_over_that_with_D_for_every_moving_H": 1.5}}, "electrons_in_HSE06": {"gap of amorphous InGaZnO₄, eV": 2.62, "start": {"iao_charges": {"F246": -0.58, "H247": 0.4, "In36": 1.23, "O130": -0.96}}, "top": {"iao_charges": {"F246": -0.41, "H247": 0.48, "In36": 1.22, "O130": -0.98}}, "end": {"iao_charges": {"F246": -0.55, "H247": 0.37, "In36": 1.26, "O130": -0.9}}}, "ends_in_HSE06": {"start": [{"atom": "F246", "bonds_angstrom": {"In37": 2.093, "Zn50": 2.179}, "bond_angles_degrees": [107.6]}, {"atom": "H247", "bonds_angstrom": {"O214": 0.998}}, {"atom": "In36", "bonds_angstrom": {"O209": 2.101, "O63": 2.121, "O243": 2.144, "O130": 2.179, "O85": 2.202, "O66": 2.351}}, {"atom": "O130", "bonds_angstrom": {"Ga14": 1.794, "Zn56": 1.929, "In36": 2.179}, "bond_angles_degrees": [94.1, 117.3, 132.0]}], "end": [{"atom": "F246", "bonds_angstrom": {"In37": 2.213, "In36": 2.366}, "bond_angles_degrees": [137.0]}, {"atom": "H247", "bonds_angstrom": {"O130": 0.982}}, {"atom": "In36", "bonds_angstrom": {"O209": 2.105, "O63": 2.115, "O66": 2.154, "O85": 2.185, "O243": 2.205, "F246": 2.366}}, {"atom": "O130", "bonds_angstrom": {"H247": 0.982, "Ga14": 1.824, "Zn56": 1.968}, "bond_angles_degrees": [99.7, 105.6, 147.6]}]}, "near_atoms_in_HSE06_angstrom": {"start": {"H247": [-0.11, 0.33, -0.97], "F246": [0.34, 1.06, 0.17], "O130": [-0.61, -0.64, 1.83], "O214": [-0.43, 0.19, -1.91], "O208": [1.81, -1.65, -1.32], "In37": [-1.15, 2.35, 0.89], "O72": [-0.67, -2.73, -0.15], "Ga14": [-1.73, -1.9, 1.21], "Ga7": [0.51, -1.29, -2.69], "In36": [1.52, -0.69, 2.29], "O209": [2.8, 0.45, 1.06], "O128": [-2.66, 1.59, -0.4], "Ga16": [-2.15, 1.14, -2.1], "Zn48": [0.51, 2.12, -2.59], "Zn50": [2.21, 2.17, 0.14], "O70": [0.73, 3.51, 0.62], "O85": [1.94, -2.61, 1.31], "Zn56": [-1.09, 0.25, 3.47], "O63": [0.8, 0.81, 3.61], "O61": [-3.38, -1.63, 0.47], "O67": [-1.97, 1.87, 2.74], "O243": [0.79, -2.06, 3.77], "O123": [-2.04, -3.03, 2.65], "Zn53": [0.96, -3.63, 2.72], "O66": [3.6, -0.7, 3.38], "In22": [4.12, 1.32, 2.71], "Zn58": [0.73, 4.74, -1.11], "O194": [-2.89, 0.19, 4.39], "O178": [4.82, -2.04, 0.56], "Zn49": [-4.74, -3.47, -0.21], "O192": [0.55, 4.95, -3.68], "In30": [-3.69, -3.37, 3.92], "In26": [4.64, 4.53, 1.08], "O202": [-3.94, -5.14, 2.37]}, "top, those over 0.1 Å from the start": {"H247": [0.0, 0.0, 0.0], "F246": [0.41, 0.83, 0.16], "O214": [-0.45, 0.26, -1.98], "Ga7": [0.46, -1.2, -2.61], "In36": [1.6, -0.76, 2.39], "Zn48": [0.48, 1.98, -2.45], "Zn50": [2.34, 2.2, 0.17], "O70": [0.74, 3.11, 0.86], "Zn58": [0.77, 4.87, -1.62], "O192": [0.55, 5.07, -3.67]}, "end, those over 0.1 Å from the start": {"H247": [-0.89, -0.46, 1.31], "F246": [0.27, 0.33, 0.89], "O130": [-1.57, -0.85, 1.91], "O214": [-0.33, 0.39, -1.87], "In37": [-1.09, 2.08, 0.91], "Ga14": [-2.09, -2.4, 1.11], "Ga7": [0.49, -1.1, -2.57], "In36": [1.76, -0.72, 2.4], "O209": [2.92, 0.52, 1.15], "O128": [-2.64, 1.39, -0.36], "Ga16": [-2.03, 1.1, -2.08], "Zn48": [0.52, 2.09, -2.41], "Zn50": [2.42, 2.2, 0.16], "O70": [0.8, 3.0, 0.82], "O85": [1.84, -2.65, 1.38], "Zn56": [-1.11, 0.09, 3.57], "O63": [0.75, 0.68, 3.62], "O61": [-3.72, -1.99, 0.38], "O67": [-1.93, 1.76, 2.82], "O243": [0.57, -2.07, 3.66], "O123": [-2.21, -3.41, 2.63], "Zn53": [0.78, -3.73, 2.66], "O66": [3.62, -0.77, 3.48], "In22": [4.21, 1.37, 2.75], "Zn58": [0.88, 4.92, -1.66], "O194": [-2.88, 0.13, 4.56], "O178": [4.52, -1.89, 0.74], "Zn49": [-4.63, -3.64, -0.27], "O192": [0.61, 5.12, -3.7], "In30": [-3.7, -3.4, 4.05], "In26": [4.91, 4.57, 1.18], "O202": [-4.14, -5.65, 2.16]}}, "run_times": ["r²SCAN relaxation in our DFT code (245 atoms): 102 s on 16 vCPUs (AMD EPYC).", "r²SCAN single point with a search for lower states in our DFT code, 4 runs (245 to 247 atoms): 126 to 234 s each on 16 vCPUs (AMD EPYC).", "sketches of the reaction's routes from a model of springs: 5 s on 2 vCPUs (AMD EPYC).", "searches for saddles and their ends with a learned potential, and not DFT (247 atoms): 16 s on one shared H100.", "r²SCAN single point in our DFT code, 2 runs (247 atoms): 66 to 70 s each on 16 vCPUs (AMD EPYC).", "r²SCAN relaxation of a reaction's end in our DFT code, 4 runs (247 atoms): 164 to 210 s each on 16 vCPUs (AMD EPYC, Intel Xeon).", "search of the reaction's routes with the learned potential PET-MAD (247 atoms): 620 s on 16 vCPUs (Intel Xeon).", "r²SCAN elastic band in our DFT code (247 atoms): 1,063 s on 16 vCPUs (AMD EPYC).", "HSE06 relaxation in our DFT code (245 atoms): 22 s on one H200.", "HSE06 single point with a search for lower states in our DFT code, 4 runs (245 to 247 atoms): 38 to 43 s each on one H200.", "HSE06 relaxation of a reaction's end in our DFT code, 2 runs (247 atoms): 18 to 23 s each on one H200.", "HSE06 elastic band in our DFT code (247 atoms): 88 s on one H200.", "HISS single point with a search for lower states in our DFT code, 4 runs (245 to 247 atoms): 61 to 66 s each on one H200.", "RPBE single point with a search for lower states in our DFT code, 4 runs (245 to 247 atoms): 87 to 149 s each on 16 vCPUs (AMD EPYC).", "r²SCAN+rVV10 single point with a search for lower states in our DFT code, 4 runs (245 to 247 atoms): 108 to 257 s each on 16 vCPUs (AMD EPYC).", "r²SCAN displacements of hydrogen in our DFT code, 3 runs (247 atoms): 234 to 290 s each on 16 vCPUs (AMD EPYC)."]}